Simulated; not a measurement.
{"material": "amorphous La₈₂Hf₁₈ oxide", "nominal_atomic_percent": {"Hf": 6.95, "La": 31.66, "O": 61.39}, "how_its_cells_were_made": "The learned potential PET-MAD-S 1.6 cooled 6 melts of about 101 atoms (starting temperature 3500 to 4000 K) at 81 to 260 K/ps, with its pressure corrected to DFT's, to 45% of their starting temperature, and then to 300 K in a few ps. VASP, in r²SCAN+rVV10 without spin, then relaxed each glass's atoms and volume at 0 K. Springs kept the hot anions from pairing. So fast a quench leaves more disorder than a real glass has, and the composition may really crystallise or unmix.", "cell": "Number 5 of 6. One cell's values scatter about the glass's.", "atoms_in_the_cell": {"Hf": 7, "La": 32, "O": 62}, "structure": {"method": "A learned potential's quench, last relaxed in r²SCAN+rVV10 by our DFT code.", "cubic_cell_side_angstrom": 11.784, "positions_angstrom": {"Hf": [[9.52, 1.63, 5.29], [5.01, 6.62, 0.92], [11.52, 2.58, 11.38], [3.92, 10.82, 7.74], [3.16, 7.71, 6.71], [3.41, 9.39, 1.16], [2.75, 7.33, 9.87]], "La": [[3.39, 2.64, 6.91], [8.03, 8.32, 1.09], [11.66, 11.45, 2.3], [6.54, 3.69, 0.31], [8.55, 7.71, 7.34], [11.73, 9.28, 8.12], [2.03, 11.38, 10.6], [0.59, 7.65, 4.32], [3.46, 1.94, 1.65], [9.24, 9.31, 4.22], [0.54, 5.24, 8.63], [8.89, 2.11, 2.13], [0.0, 8.5, 0.1], [6.18, 1.9, 4.78], [5.88, 8.67, 10.02], [1.86, 5.34, 1.25], [10.08, 5.14, 5.8], [5.87, 0.5, 10.37], [3.78, 5.22, 4.36], [0.31, 1.11, 7.61], [7.22, 5.24, 3.9], [2.97, 11.45, 4.5], [9.01, 2.64, 8.64], [8.92, 5.66, 10.38], [0.86, 2.96, 4.14], [9.49, 11.27, 10.81], [5.93, 5.27, 7.72], [7.87, 11.2, 7.32], [5.48, 8.56, 4.45], [3.28, 3.55, 10.27], [6.14, 11.2, 1.85], [10.28, 5.52, 2.02]], "O": [[10.53, 1.14, 0.61], [0.66, 7.59, 9.58], [10.13, 0.1, 6.46], [4.13, 9.88, 3.0], [4.71, 0.82, 3.3], [0.01, 3.77, 1.24], [10.0, 9.89, 1.09], [5.49, 6.59, 2.98], [7.49, 3.94, 9.73], [10.83, 1.41, 9.69], [10.83, 4.09, 10.18], [7.21, 9.52, 2.97], [4.47, 0.45, 6.3], [6.52, 3.31, 2.77], [0.34, 6.99, 1.9], [7.89, 1.83, 6.59], [4.99, 6.86, 6.18], [8.86, 4.03, 0.78], [2.24, 4.19, 5.66], [3.79, 9.61, 6.0], [3.7, 8.75, 8.51], [1.52, 10.17, 1.24], [2.87, 7.32, 4.68], [2.89, 6.23, 8.14], [10.21, 7.72, 5.64], [7.99, 0.7, 9.31], [3.12, 7.37, 1.4], [9.3, 9.7, 8.47], [5.4, 8.67, 0.71], [4.7, 3.57, 8.58], [10.08, 5.9, 8.13], [2.71, 9.07, 10.97], [9.85, 7.08, 0.15], [1.69, 1.34, 5.76], [1.65, 1.94, 11.44], [1.91, 5.53, 10.68], [5.8, 10.56, 8.5], [10.68, 2.88, 6.54], [8.74, 6.99, 3.13], [7.18, 7.0, 9.07], [2.65, 3.77, 2.86], [1.79, 0.95, 2.9], [3.75, 0.47, 9.2], [8.07, 0.7, 4.03], [11.54, 9.82, 3.94], [1.16, 7.92, 6.68], [1.76, 10.92, 8.03], [7.3, 10.18, 11.28], [4.53, 6.79, 10.62], [10.75, 1.44, 3.69], [4.26, 4.73, 0.74], [11.68, 10.34, 10.3], [11.61, 5.3, 4.1], [4.8, 2.24, 11.45], [9.01, 3.58, 4.25], [7.79, 5.64, 6.16], [5.28, 3.91, 5.63], [4.17, 11.24, 0.38], [6.93, 6.21, 0.36], [7.52, 9.28, 5.85], [1.63, 3.03, 8.53], [7.28, 1.14, 0.66]]}}, "density": {"method": "The volume that VASP's r²SCAN+rVV10 gave after the learned potential's quench.", "known_error": "It was 4% from the measured density (root mean square) in 45 oxide glasses and dense films.", "g_per_cm3": 6.79}, "thermal_conductivity": {"method": "Calculated by the harmonic theory of Allen and Feldman, in r²SCAN+rVV10 without spin, by our plane-wave PAW DFT code. That relaxed the cell's atoms again at its volume, to 0.003 eV/Å, and found its force constants by perturbation theory, at 500 eV and Γ. They were interpolated to 4×4×4 wavevectors, with the long-ranged forces of the Born charges. A mode's diffusivity sums its couplings to the others by the heat flux, and we gave that sum's delta function a Gaussian's standard deviation of 0.84 meV, which is four spacings of the lower half of the modes. The modes have Bose–Einstein statistics, and the structure is frozen at every temperature. Anharmonicity, the long free paths of sound waves, any electrons' heat and a film's interfaces are left out.", "known_error": "It usually reads low, and it failed its check on films. For about 55 bulk oxide glasses at room temperature, it gave a median 0.8 of the measured value, and 0.65 to 1.1 for eight in ten. About a quarter of those were measured as diffusivities, which we multiplied by our own heat capacities. For 19 oxide and nitride films the median was 0.8 too, but that range was 0.5 to 1.6, and it predicted the changes between one laboratory's films no better than assuming none. In–Zn and In–Ga–Zn oxides read 0.45 to 0.75, and no oxide of Hf or Zr could be checked. Other temperatures are nearly unchecked, and the cold values can be much lower still, as Si₃N₄'s was at 100 K.", "at_300_k_w_per_m_k": 0.743, "along_x_y_and_z_at_300_k_w_per_m_k": [0.771, 0.711, 0.748], "by_temperature_w_per_m_k": {"100 K": 0.446, "150 K": 0.575, "200 K": 0.657, "250 K": 0.709, "300 K": 0.743, "400 K": 0.783, "500 K": 0.804, "600 K": 0.815}}, "dielectric_response": {"method": "Perturbation theory in r²SCAN+rVV10 by our DFT code, on a shifted 2×2×2 mesh, with the ions' part from the harmonic modes at Γ. One soft mode can dominate that part in a cell.", "known_error": "These weren't themselves checked against measurements. In 356 oxide cells both constants were a median 2% above those of a method in VASP, whose static constant erred by about 25% against measured oxides. That one was 1.6 to 1.8 times too high for five of nine films with much La or Zr, and only 0.4 to 0.6 of the four highest measured constants, those of Nb₂O₅, SrTa₂O₆, LaLuO₃ and a bismuth borate.", "electronic_dielectric_constant": 4.31, "static_dielectric_constant": 25.9, "mean_born_charges_e": {"Hf": 4.78, "La": 4.1, "O": -2.65}}, "notes_on_the_results": {"remarks": ["2 of the 6 melts showed Bragg peaks at first, and ended amorphous only when cooled again, faster."]}, "run_times": ["r²SCAN+rVV10 relaxation, perturbation theory with a field and Allen–Feldman sums in our DFT code (101 atoms): 988 s on 16 vCPUs (AMD EPYC)."]}